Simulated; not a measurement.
{"formula": "Bi3GaO6", "space_group": "Cmc2_1", "property": "Seebeck coefficient against doping and temperature", "of": {"carriers": "holes"}, "method": {"name": "Boltzmann equation at a constant relaxation time, on HSE06's bands with spin–orbit coupling, as our own script fitted them to its levels and r²SCAN's", "program": "The DFT code and BoltzTraP2 26.3.1", "known_error": "In our only tests with gaps over 1 eV in r²SCAN, on three oxides and TiCoSb, whose gaps reach 2.2 eV, it fell short of all 14 measured coefficients, typically by a third."}, "notes": ["BoltzTraP2 interpolated the bands from 192 k-points that symmetry leaves distinct, and misses further points near the edges by about 2 meV.", "Each mass is that of one parabolic band with as many holes and the same conductivity or Seebeck coefficient.", "The values without an axis are for grains of all orientations side by side.", "While one sign of carrier conducts, the coefficient depends on how the relaxation time changes with energy, and not on its length. The second set of values has scattering in proportion to the density of states, which in doped crystals missed measurements by more, nearly always falling short, and sometimes had the wrong sign.", "Doping only moves the Fermi level in the static crystal's bands, which is crude at 10²¹ per cm³. Phonon drag and polarons are left out, and whether the crystal can be so doped or so heated isn't calculated.", "The remaining notes are on the crystal's structure and ground state.", "With spin–orbit coupling a gap in r²SCAN is usually too narrow, so it needn't be nearer the real one than the gap without."], "caution": "Some of these results are doubtful; see the notes after them.", "structure": {"cell": {"a": 9.516, "b": 11.87, "c": 5.447}, "sites": [["Bi", "4a", 0, 0.1005, 0], ["Bi", "8b", 0.1917, 0.3828, -0.0135], ["Ga", "4a", 0, 0.3047, 0.5409], ["O", "4a", 0, 0.276, 0.2131], ["O", "4a", 0, 0.4395, 0.7151], ["O", "8b", 0.1494, 0.0334, 0.2598], ["O", "8b", 0.1634, 0.2492, 0.6943]], "relaxed_in": "r²SCAN", "starting_structure": "a calculated one from the Alexandria database"}, "values": {"net_doping_per_cm3": [1e+18, 1e+19, 1e+20, 1e+21], "seebeck_coefficient_microvolt_per_K": {"300 K": [675, 477, 288, 134], "600 K": [790, 592, 395, 207], "900 K": [839, 640, 442, 248]}, "seebeck_coefficient_with_scattering_by_density_of_states_microvolt_per_K": {"300 K": [571, 374, 183, 37], "600 K": [700, 502, 306, 130], "900 K": [779, 581, 384, 200]}, "seebeck_coefficient_by_axis_microvolt_per_K": {"a": {"300 K": [707, 509, 319, 161], "600 K": [816, 618, 420, 229], "900 K": [855, 656, 458, 262]}, "b": {"300 K": [669, 472, 282, 133], "600 K": [787, 589, 392, 205], "900 K": [835, 636, 438, 244]}, "c": {"300 K": [657, 459, 268, 107], "600 K": [764, 566, 369, 182], "900 K": [821, 623, 425, 233]}}, "conductivity_over_relaxation_time_1e18_per_ohm_m_s": {"300 K": [0.0097, 0.096, 0.92, 7.0], "600 K": [0.0057, 0.057, 0.56, 5.0], "900 K": [0.0043, 0.043, 0.43, 4.0]}, "conductivity_over_relaxation_time_by_axis_1e18_per_ohm_m_s": {"a": {"300 K": [0.0077, 0.076, 0.75, 6.7], "600 K": [0.0058, 0.058, 0.58, 5.5], "900 K": [0.0049, 0.048, 0.48, 4.7]}, "b": {"300 K": [0.011, 0.11, 1.1, 7.9], "600 K": [0.0065, 0.065, 0.64, 5.7], "900 K": [0.0049, 0.048, 0.48, 4.5]}, "c": {"300 K": [0.0099, 0.099, 0.93, 6.3], "600 K": [0.0049, 0.048, 0.47, 3.9], "900 K": [0.0033, 0.033, 0.33, 2.9]}}, "fermi_level_below_the_valence_band_top_eV": {"300 K": [-0.14, -0.08, -0.01, 0.06], "600 K": [-0.35, -0.23, -0.11, 0.02], "900 K": [-0.59, -0.41, -0.23, -0.04]}, "conductivity_mass_in_electron_masses": {"300 K": [2.9, 2.9, 3.1, 4.0], "600 K": [4.9, 4.9, 5.0, 5.6], "900 K": [6.5, 6.5, 6.6, 7.0]}, "seebeck_mass_in_electron_masses": {"300 K": [4.1, 4.1, 4.3, 5.2], "600 K": [5.0, 5.0, 5.0, 5.1], "900 K": [4.8, 4.8, 4.8, 4.8]}, "highest_power_factor_over_relaxation_time_1e10_W_per_m_K2_s": {"300 K": 13, "600 K": 22, "900 K": 25}, "doping_at_that_power_factor_per_cm3": {"300 K": 8e+20, "600 K": 1e+21, "900 K": 1e+21}, "seebeck_coefficient_at_that_power_factor_microvolt_per_K": {"300 K": 145, "600 K": 207, "900 K": 248}, "gap_of_these_bands_eV": 3.01}, "ground_state": {"method": "r²SCAN", "program": "dft", "energy_above_hull_meV_per_atom": 58, "magnetic_order": "none"}, "notes_on_the_results": {"notes": ["The bands are r²SCAN's, corrected by a fit to HSE06's own levels at 38 k-points. Near the edges the fit misses a point that is left out of it by about 6 meV, on average.", "The bands have a gap of 3.01 eV, against a gap of 2.39 eV in r²SCAN with spin–orbit coupling.", "Within 0.3 eV of their top, the valence bands have maxima at a point near k = (0.04, 1, 0.44) (one valley), at a point near k = (0.69, 0.02, 0.4) (2 valleys, in one spin–orbit branch, 0.18 eV lower), at a point near k = (0.73, 0.02, 0.5) (one valley, in one spin–orbit branch, 0.19 eV lower), at the zone-boundary point k = (0, 1, 0.5) (one valley, 0.21 eV lower) and further off at other points. Here k is in the reciprocal axes of the conventional cell. Valleys with a barrier of under 15 meV between them count as one. Where the coupling parts the spins, a valley that is named for a point may lie beside it.", "The highest power factor is sought among the dopings of 10¹⁷ to 10²¹ per cm³ that give the coefficient the carriers' own sign, and leave the Fermi level within 0.5 eV of the gap. At 600 and 900 K it is still rising at one of those limits.", "The remaining notes are on the crystal's structure and ground state.", "Without spin–orbit coupling, a wide gap in r²SCAN of an oxide of Bi is typically within about 10% of the measured edge of absorption."]}, "run_times": {"this_property": ["r²SCAN+SOC single point with band energies, 6 runs (20 atoms, 32 k-points): from 17 s (bands at 4 k-points) to 82 s (bands at 72 k-points) on 16 vCPUs (AMD EPYC), summing to 4.9 min.", "Gaussian-process model of a hybrid's correction to the bands, 3 runs: 2 to 3 s each on 4 vCPUs (AMD EPYC), summing to 8 s.", "HSE06+SOC single point with band energies, 5 runs (20 atoms, 3×3×3 k-mesh, bands at 6 k-points, light settings): 2.0 to 2.9 min each on 32 vCPUs (AMD EPYC), summing to 12 min.", "BoltzTraP2, band interpolation and Boltzmann transport (20 atoms, 22 bands, 192 irreducible k-points): 6 s on 4 vCPUs (AMD EPYC).", "BoltzTraP2, band interpolation and search for valleys (20 atoms, 22 bands, 192 irreducible k-points): 3 s on 4 vCPUs (AMD EPYC).", "Together these used 7.7 vCPU-hours."]}}